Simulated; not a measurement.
{"formula": "SrPd3O4", "space_group": "Pm-3n", "property": "vacancy", "of": {"defect": "Pd vacancy", "charge": 0}, "method": {"name": "r²SCAN supercell, relaxed in a fixed cell", "program": "dft", "known_error": "In 25 pure metals the vacancy's energy was 0.3 eV from the measured one on average and up to 1.1 eV off; no alloy or metallic compound was checked, and of magnetic compounds only two oxides, whose O vacancies were 0.3 and 0.9 eV too high."}, "notes": ["It is in a supercell of 64 atoms that repeats every 10.1 Å.", "In the compound the chemical potential of Pd is at most its element's, and wherever it is lower, the vacancy costs less by as much."], "caution": "The crystal's structure or ground state is in some doubt; see the notes after the results.", "structure": {"cell": {"a": 5.844}, "sites": [["Sr", "2a", 0, 0, 0], ["Pd", "6c", 0.25, 0, 0.5], ["O", "8e", 0.25, 0.25, 0.25]], "relaxed_in": "r²SCAN", "starting_structure": "a measured one from the Crystallography Open Database"}, "values": {"formation_energy_with_its_atom_put_in_its_element_eV": 1.58, "the_same_with_no_atom_moved_eV": 2.28, "element_as": "fcc Pd (space group Fm-3m, ferromagnetic in r²SCAN, unlike the real metal; the moments lower that metal by about 10 meV per Pd atom)", "change_of_net_moment_muB": 0.0}, "ground_state": {"method": "r²SCAN", "program": "dft", "energy_above_hull_meV_per_atom": 0, "magnetic_order": "none"}, "notes_on_the_results": {"notes": ["Relaxing moves the nearest atoms: 4 O by 0.16 Å outwards.", "A learned potential (PET-OMat) gave DFT its first guess, and found no other low minimum by pushing the atoms around this vacancy.", "The remaining notes are on the crystal's structure and ground state.", "The ground state's bands, in r²SCAN, touch or overlap only slightly, and that functional can close a real gap."]}, "run_times": {"this_property": ["The learned potential PET-OMat, relaxations of a supercell with a vacancy (63 atoms, 1 defect position): 47 s on 16 vCPUs (AMD EPYC).", "r²SCAN relaxation in a fixed cell, 2 runs (3×3×3 k-mesh, 4 steps): 26 s (64 atoms) and 29 s (63 atoms) on 16 vCPUs (AMD EPYC).", "r²SCAN single point, 4 runs (63 atoms): from 21 s (3×3×3 k-mesh) to 2.2 min (6×6×6 k-mesh) on 16 vCPUs (AMD EPYC), summing to 4.2 min.", "r²SCAN single point, 2 runs (16 atoms): 7 s (108 k-points) and 18 s (864 k-points) on 4 vCPUs (AMD EPYC).", "Together these used 95 vCPU-minutes.", "Its runs, timed or not, include those on the perfect crystal, but not any shared ones behind its element's energy."]}}